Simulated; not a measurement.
{"formula": "TaFeIrPt", "space_group": "Pmmm", "property": "orbital make-up of the electronic states", "method": {"name": "r²SCAN, with Löwdin's projections of the states", "program": "our DFT code", "known_error": "In our tests on 61 crystals, our DFT code and VASP agreed within 0.05 eV on a centre and 1 point on a share nine times in ten, but another choice of orbitals often changes a share by 10 to 60% of itself, and typically moves a centre by 0.1 eV, or by 0.3 for an early metal's d and 0.7 for a metal's p."}, "notes": ["Our DFT code projects the states on free atoms' orbitals, made orthogonal by Löwdin's method, and our own script averages over energy, so counts and shares are approximate.", "A shell's centre is the mean energy of the middle 80% of its filled states, over all its element's atoms, and its marks are the means around their 10% and 90% points. Its count includes its share of the bonds, so a formally empty shell has one too.", "Energies are from the Fermi level, and states are counted down to −12 eV, or −17 for Ta 5d. A shell may have gaps between its marks, so its centre is a mean and needn't be a level. Weight in a distant band can pull a mark far out, and the centre too.", "Densities of states are of both spins, and are converged to about 5%, except beside narrow peaks and in dips. Those at the Fermi level are averaged over about 0.1 eV, so beside a steep edge they take in its tail.", "The rest of the states lies in shells that aren't named, such as most elements' outer s, or in no orbital, as between the atoms. Most metals' empty p shells aren't projected on, so their neighbours' counts and shares take in part of that weight.", "These states are calculated without spin–orbit coupling, which would split Ir 5d, Pt 5d and Ta 5d.", "The remaining notes are on the crystal's structure and ground state.", "r²SCAN puts the magnetic metals Cr, Fe and Co too low in energy beside many of their compounds, so one that has been made can seem unstable, most of all where that element is among its competing phases.", "r²SCAN can give a metal moments that are too large, or that the real one lacks, and can choose the wrong order."], "values": {"filled_shells": {"Ta 5d": {"electrons_per_atom": 3.9, "centre_eV": -3.87, "lower_mark_eV": -6.7, "upper_mark_eV": -1.1}, "Fe 3d": {"electrons_per_atom": 6.7, "centre_eV": -2.91, "lower_mark_eV": -5.3, "upper_mark_eV": -0.9}, "Ir 5d": {"electrons_per_atom": 8.0, "centre_eV": -3.72, "lower_mark_eV": -6.3, "upper_mark_eV": -1.4}, "Pt 5d": {"electrons_per_atom": 8.8, "centre_eV": -4.68, "lower_mark_eV": -6.5, "upper_mark_eV": -2.0}}, "states_at_the_fermi_level_per_eV_per_atom": 0.33, "mean_states_per_eV_per_atom_in_ranges_from_the_fermi_level": {"−1.5 to 0 eV": 0.65, "−0.3 to 0 eV": 0.29, "0 to 0.3 eV": 0.44, "0 to 1.5 eV": 0.84}, "shares_at_the_fermi_level_percent": {"Fe 3d": 41, "Ta 5d": 23, "Ir 5d": 12, "Pt 5d": 9, "the rest": 15}, "states_at_the_fermi_level_per_eV_per_atom_of_its_element": {"Ta 5d": 0.31, "Fe 3d": 0.55, "Ir 5d": 0.16, "Pt 5d": 0.13}}, "structure": {"cell": {"a": 3.847, "b": 3.838, "c": 3.945}, "sites": [["Ta", "1a", 0, 0, 0], ["Fe", "1d", 0.5, 0, 0.5], ["Ir", "1f", 0.5, 0.5, 0], ["Pt", "1g", 0, 0.5, 0.5]], "relaxed_in": "r²SCAN", "starting_structure": "a calculated one from the Alexandria database"}, "ground_state": {"method": "r²SCAN", "program": "our DFT code", "energy_above_hull_meV_per_atom": 42, "magnetic_order": "ferromagnetic"}, "notes_on_the_results": {"notes": ["Within 1.5 eV of the Fermi level the density of states, per eV and atom and averaged over about 0.1 eV, is highest (1.34) at +1.45 eV. Within 1.5 eV of the Fermi level it is lowest (0.29) at −0.15 eV."]}, "run_times": {"this_property": ["Our DFT code, r²SCAN single point with density of states (4 atoms, 9×9×9 k-mesh, 17×17×17 k-mesh for the density of states, spin-polarised): 24 s on 16 vCPUs (AMD EPYC)."]}}